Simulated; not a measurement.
{"formula": "Cs2AgI3", "space_group": "Pnma", "property": "lattice thermal conductivity", "of": {"temperature_K": 600}, "method": {"name": "the phonons' Boltzmann equation with three-phonon, four-phonon and isotope scattering, and wave-like tunnelling between branches, on forces from r²SCAN+rVV10", "program": "The DFT code, phono3py 4.13 and FourPhonon 1.3, with our own scripts for the force constants", "known_error": "In our tests near 300 K, some in PBEsol, crystals that were too anharmonic for this method or had imaginary modes came out at 0.3 to 4 times the measured value."}, "notes": ["An element's sites are numbered in the order in which the structure lists them.", "Wavevectors q are in the reciprocal axes of the conventional cell.", "The values leave out spin–orbit coupling.", "The remaining notes are on the crystal's structure and ground state.", "r²SCAN+rVV10 puts Cu's and Ag's filled d levels too high, so such a compound's gap is typically 1 to 2 eV too narrow, and can close.", "With spin–orbit coupling a gap in r²SCAN+rVV10 is usually too narrow, so it needn't be nearer the real one than the gap without."], "caution": "Some of these results are doubtful; see the notes after them.", "values": {"conductivity_W_per_m_K": null}, "structure": {"cell": {"a": 14.504, "b": 4.909, "c": 15.224}, "sites": [["Cs", "4c", 0.0151, 0.25, 0.1773], ["Cs", "4c", 0.1783, 0.25, 0.5185], ["Ag", "4c", 0.2565, 0.25, 0.8082], ["I", "4c", 0.1314, 0.25, 0.9517], ["I", "4c", 0.2771, 0.25, 0.2132], ["I", "4c", 0.4435, 0.25, 0.8645]], "relaxed_in": "r²SCAN+rVV10", "starting_structure": "a measured one from the Crystallography Open Database"}, "ground_state": {"method": "r²SCAN+rVV10", "program": "dft", "energy_above_hull_meV_per_atom": 0, "magnetic_order": "none"}, "notes_on_the_results": {"notes": ["The conductivity isn't settled, since in displacements as large as thermal motion's at 600 K the cubic forces are 53.1% of the harmonic ones, and we trust force constants of the lattice at rest only up to 30%. The fitted force constants give no imaginary phonon.", "Its phonons' widths are on average 18.0% of their frequencies, counting none as over 100%, where we trust this perturbation theory only up to 8%. Without four-phonon scattering, whose calculated rates are unsure once they are so high, the mean width would be 8.5%. The solution itself came to 0.24 W/(m K), as a mean over directions. That and the figures below may be far off, and count as no values. In our tests, crystals that were too anharmonic mostly came out at 0.4 to 0.9 times their measured conductivities, but CuI at 4 times. The force constants were fitted to the forces in 58 randomly displaced supercells, with Born charges found by perturbation theory with r²SCAN.", "By direction, the solution came to 0.26 W/(m K) along a, 0.25 along b and 0.22 along c.", "The heat capacity is 0.91 MJ/(m³ K). In displacements as large as classical thermal motion's, the cubic forces are 53% of the harmonic ones. The strongest bonds set that figure, which says little of a loosely held atom. Over all the modes, most of which carry little heat, the phonons' widths are on average 18.0% of their frequencies, and would be 8.5% without four-phonon scattering. Four-phonon collisions make 26% of the scattering of those that carry the heat.", "Half of the heat is carried by phonons below 16 cm⁻¹, and nine tenths below 50, in a spectrum that reaches 120. Half is carried by free paths of over 4.0 nm, in modes that hold 1.1% of the heat capacity. Half is carried by phonons that are faster than 0.90 km/s, and half by those that live longer than 4.6 ps. These medians follow whichever modes still carry the heat, so more scattering can raise them.", "By frequency, in steps of 10 cm⁻¹ from zero, the shares of the heat are 25, 34, 16, 8, 6 and 5%, with 5% above 60. By branch, counted from the lowest at each wavevector, the first 6 carry 19, 16, 21, 5, 5 and 3%, and the other 66 together 32%.", "These are the 8 modes with the largest shares of the heat on this mesh of 325 wavevectors, each with its number of equivalent wavevectors, its frequency, speed and lifetime, and their joint share: branch 3 at q = (0, 0, 1/5), ×2, 9 cm⁻¹, 2.1 km/s, 26 ps, 4.2%; branch 3 at q = (1/5, 0, 0), ×2, 10 cm⁻¹, 2.0 km/s, 17 ps, 2.9%; branch 3 at q = (1/5, 0, 1/5), ×4, 14 cm⁻¹, 2.0 km/s, 9.3 ps, 2.5%; branch 3 at q = (0, 1/13, 0), ×2, 11 cm⁻¹, 2.0 km/s, 13 ps, 2.5%; branch 1 at q = (0, 1/13, 1/5), ×4, 6 cm⁻¹, 0.86 km/s, 40 ps, 2.2%; branch 1 at q = (1/5, 1/13, 1/5), ×8, 8 cm⁻¹, 1.0 km/s, 14 ps, 1.9%; branch 3 at q = (1/5, 1/13, 0), ×4, 14 cm⁻¹, 1.9 km/s, 6.7 ps, 1.8%; branch 3 at q = (0, 1/13, 1/5), ×4, 15 cm⁻¹, 1.9 km/s, 6.2 ps, 1.7%. The modes nearest Γ also stand for the longer waves that the mesh misses, so their shares, and those of the lowest frequencies, depend on the mesh. The four-phonon rates are sampled at random, so the lifetime and share of a mode that is scattered mostly that way can be far off.", "It would be 17% higher without four-phonon scattering, the same with one isotope of each element, and the same by relaxation times, which treat every collision as resisting the flow. Tunnelling between modes gives 58% of it, or 0.14 W/(m K), which is left out of the shares of the heat above. Our own correction for the longest sound waves, which phono3py's mesh samples poorly, gives 5% of the conductivity. In grains of 100 nm, whose walls scatter every phonon, it is 0.23 W/(m K), or 96% as much. That includes 0.14 W/(m K) of tunnelling, which was calculated again with the walls' scattering added to the modes' widths. Of the heat in those grains, tunnelling aside, half is carried below 18 cm⁻¹ and nine tenths below 52, and the lowest three branches carry 52%. With tunnelling, the conductivity within such a grain is 0.25 W/(m K) along a, 0.24 along b and 0.21 along c. Tunnelling isn't calculated again for the mean values without four-phonon scattering and with one isotope of each element, but is held at 0.14 W/(m K).", "By the fitted force constants, the lowest optical mode at Γ is 18 cm⁻¹, moving the atoms mostly along b, with 51% of its kinetic energy on I (25% on I1 and 23% on I3) and 48% on Cs (35% on Cs1 and 13% on Cs2); and the lowest mode of the waves that double the cell, at q = (0, 0, 1/2), is 12 cm⁻¹, moving the atoms mostly along b, with 51% of its kinetic energy on I (19% on I1 and 19% on I3), 38% on Cs (23% on Cs1 and 15% on Cs2) and 11% on Ag. Under 40 cm⁻¹ the fit can be off by tens of cm⁻¹, and can hide a weak instability. A mode can be low because its atoms are heavy, so these shares needn't show which atom is held most loosely.", "At 600 K its phonons are strongly damped. Heat then also shifts their frequencies, which is left out, and can change the value by a third or more.", "A separate calculation of its harmonic spectrum, by frozen waves, found no imaginary mode at its own wavevectors.", "The remaining notes are on the crystal's structure and ground state.", "The ground state's band edges weren't searched for again with spin–orbit coupling, so its gap with that may be too wide."]}, "run_times": {"this_property": ["Drawing of randomly displaced supercells: 2 s on 4 vCPUs (AMD EPYC).", "r²SCAN+rVV10 single point, 62 runs: from 8 s (72 atoms, 1 k-point) to 82 s (72 atoms, 2×2×2 k-mesh) on 16 vCPUs, summing to 26 min.", "r²SCAN DFPT permittivity and Born charges with their ground state (24 atoms, 12 k-points, further k-points of its own for the field's response): 6.3 min on 16 vCPUs (Intel Xeon).", "phono3py and FourPhonon, phonon Boltzmann transport with three-phonon scattering and randomly sampled four-phonon processes, after a fit of force constants to given forces (24 atoms, 325 three-phonon q-points): 5.0 min on 16 vCPUs (Intel Xeon).", "Together these used 9.9 vCPU-hours."]}}